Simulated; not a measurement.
{"formula": "Bi2O3", "space_group": "P2_1/c", "property": "point defect", "of": {"defect": "Pb on Bi's site", "site": ["Bi", "4e", 0.0239, 0.1822, 0.3624]}, "method": {"name": "r²SCAN supercell at one k-point, searched from several starting structures in PBEsol, relaxed in VASP, given its energies by single points in our DFT code, corrected for its size, and set against HSE06's band edges", "program": "VASP 6.6.1 for the supercells' structures, with our DFT code for their energies, our DFT code for the band edges and the permittivity, and pydefect 0.10.1 for the correction", "known_error": "Twenty-four acceptors' levels were 0.26 eV from measured ones on average, and mostly too deep; formation energies were 0.5 eV off for Schottky and Frenkel pairs, nearly all in halides, and a like calculation of neutral oxygen vacancies was 0.8 eV off. All those tests but the oxygen vacancies' had VASP's energies for the supercells, and not our DFT code's. The cells weren't relaxed again in our DFT code, which would usually change the energies only slightly. A capture's relaxation and emission peak are more sensitive to that."}, "notes": ["Spin–orbit coupling is left out, and could move a level in the 6p shell of Pb by half an eV or more, though hardly one in its 6s shell.", "Only the nearest neighbours are listed, so longer bonds may be left out. In such a compound of Bi, HSE06's gap may be too wide as well as too narrow, and the levels' depths err with it. The edges' error also passes into the formation energies of charged states, and of those with a shallow or localised carrier.", "The remaining notes are on the crystal's structure and ground state.", "With spin–orbit coupling a gap in r²SCAN is usually too narrow, so it needn't be nearer the real one than the gap without."], "values": {"host_band_gap_eV": 3.37, "stable_charges": [1, -1], "transition_levels": [{"charges": "+1/-1", "above_valence_band_eV": 0.92, "below_conduction_band_eV": 2.45}], "formation_energy_with_fermi_level_at_valence_band_top_eV": {"+1": -0.09, "0": 1.05, "-1": 1.75}, "formation_energy_with_fermi_level_in_mid_gap_eV": 0.06, "growth_for_these_energies": {"favours_the_defect": "most", "chemical_potentials_from_elements_at_0_K_eV": {"Pb": -1.4, "Bi": -1.56}, "in_equilibrium_with": ["O₂ gas at 1000 K and 1 bar", "solid PbO from the Materials Project"]}, "capture_of_a_carrier": {"charge_before": 0, "captures": "electron", "zero_phonon_line_eV": 2.67, "relaxation_energy_eV": 0.79, "mean_phonon_energy_meV": 48, "huang_rhys_factor": 16.6, "classical_barrier_to_nonradiative_capture_eV": 1.1, "emission_peak_if_radiative_eV": 1.87, "emission_width_at_300_K_eV": 0.54}}, "structure": {"cell": {"a": 5.869, "b": 8.224, "c": 7.514, "beta": 112.92}, "sites": [["Bi", "4e", 0.0239, 0.1822, 0.3624], ["Bi", "4e", 0.4588, 0.5418, 0.723], ["O", "4e", 0.2321, 0.5287, 0.991], ["O", "4e", 0.265, 0.5478, 0.373], ["O", "4e", 0.2771, 0.1964, 0.2086]], "relaxed_in": "r²SCAN", "starting_structure": "a measured one from the Crystallography Open Database"}, "ground_state": {"method": "r²SCAN", "program": "our DFT code", "energy_above_hull_meV_per_atom": 0, "magnetic_order": "none"}, "notes_on_the_results": {"notes": ["Charges from +1 to −1 were calculated, in a supercell of 60 atoms whose images lie 10.1 Å apart. There, at one mean-value k-point, away from Γ, VASP relaxed eight defect structures with PBEsol, and then, with r²SCAN, the best at each charge that the defect held. A relaxation stops, often at its first step in the second functional, once it is predicted to gain under 4 meV more in the first or 8 meV in the second, and that gain is counted. One that runs out of steps may have up to 50 meV left. The size correction (after Kumagai and Oba) uses a static permittivity of 22 to 42 by axis. Of two sites it is on the one that is lowest at a charge of −1, by 0.14 eV in PBEsol. Its other charges were started only there, and on another site its levels may differ.", "Aligned by the mean electrostatic potential, HSE06's valence-band top lies 0.45 eV below r²SCAN's, and its conduction-band bottom 0.18 eV above r²SCAN's, whose gap is 2.74 eV with the supercell's settings. These values leave out spin–orbit coupling, which narrows the ground state's gap by 0.28 eV. Unless it is said below, a deep level stays put while those edges move, so its depth changes by that edge's shift.", "The formation energies and levels are from single points in our DFT code with r²SCAN, at the same k-point, on the structures that VASP relaxed: the perfect cell's and the defect's at charges of +1, 0 and −1, and also as the trapped hole distorts it. The elements' energies are our DFT code's too, as the chemical potentials are. The structures, the spins, the orbitals that decide which states count and the relaxation that follows a capture are VASP's. So are r²SCAN's own gap and band edges above.", "The level (+1/−1) takes more than one electron at once (negative U), and there the charge 0 lies 0.22 eV higher.", "At a charge of −1, it has 5 O at 2.29 to 2.72 Å, where Bi had 5 O at 2.12 to 2.64 Å. At a charge of +1, it has 5 O at 2.14 to 2.30 Å, where Bi had 4 O at 2.12 to 2.52 Å, and lies 0.3 Å off the site.", "At a charge of 0 the defect can capture an electron from the conduction-band bottom, which frees 2.67 eV. The atoms then move, by 3.6 amu^½ Å in mass-weighted distance, and give 0.79 eV to phonons, so the emission peaks at 1.87 eV. Of that relaxation, 0.26 eV is the correction for the cell's size, mostly for the ions' polarisation beyond it. The motion and its forces are only those within the cell. By the forces that set off that motion, the phonons' mean energy is 48 meV, and so the Huang–Rhys factor is 17. That makes the band 0.46 eV wide at half its height in the cold, and 0.54 eV at 300 K. The two states' parabolas cross 1.1 eV up, which is the classical barrier to capture without light. Any error in HSE06's gap passes into these energies. This capture is at the level (0/−1), 0.70 eV above the valence-band top and 2.67 eV below the conduction-band bottom. That isn't among the levels above, since the state at a charge of 0 misses being stable by 0.22 eV where it comes nearest. In that state, with one unpaired electron and 70% of the atoms' spin on one Pb and three O, it has 5 O at 2.21 to 2.50 Å, where Bi had 5 O at 2.12 to 2.64 Å. Stiff modes rule the phonons' mean energy, so the Huang–Rhys factor is a lower bound. In our tests in GaN, this method's emission peaks were 0.15 to 0.9 eV too low.", "O₂ is taken as no richer than at 1000 K and 1 bar, and all else is at 0 K. With the Fermi level less than 0.09 eV above the valence-band top, or less than 1.62 eV below the conduction-band bottom, its energy is below zero, so it would form until it had pushed the Fermi level back.", "The remaining notes are on the crystal's structure and ground state.", "Without spin–orbit coupling, a wide gap in r²SCAN of an oxide of Bi is typically within about 10% of the measured edge of absorption."]}, "run_times": {"this_property": ["Our DFT code, r²SCAN single point, 6 runs: from 8 s (20 atoms, 36 k-points) to 84 s (60 atoms, 1 k-point, spin-polarised) on 4 vCPUs (Intel Xeon), summing to 4.5 min.", "Our DFT code, HSE06 single point with band energies (20 atoms, 36 k-points, bands at 4 k-points): 87 s on 16 vCPUs (AMD EPYC).", "Our DFT code, r²SCAN single point with band energies, 2 runs (20 atoms, 60 k-points): 14 s (bands at 4 k-points) and 21 s (bands at 13 k-points) on 4 vCPUs (Intel Xeon).", "Our DFT code, r²SCAN DFPT Γ-point phonons, permittivity and Born charges with their ground state (20 atoms, 48 k-points, 48-point k-mesh for the density and further k-points of its own for the field's response): 55 s on 16 vCPUs (AMD EPYC).", "pydefect, finite-size charge corrections, 20 runs: 2 to 4 s each on 4 vCPUs, summing to 55 s.", "Its runs, timed or not, include those on the perfect crystal, and any on an element, but not those behind its hull of competing phases."]}}